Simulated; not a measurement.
{"formula": "K3B6O10Br", "space_group": "R3m", "property": "point defect", "of": {"defect": "Br on O's site", "site": ["O", "9b", 0.2222, 0.7778, 0.4928]}, "method": {"name": "HSE06 supercell at one k-point, with the atoms held where r²SCAN left them after a search in PBEsol, and corrected for its size", "program": "VASP 6.6.1, with our DFT code for the band gap and the permittivities, and pydefect 0.10.1 for the correction"}, "notes": ["The remaining notes are on the crystal's structure and ground state.", "The gap in r²SCAN is typically 20 to 30% too narrow, by our tests."], "caution": "Some of these results are doubtful; see the notes after them.", "structure": {"cell": {"a": 10.114, "c": 8.859}, "sites": [["K", "9b", 0.1527, 0.8473, 0], ["B", "9b", 0.1501, 0.8499, 0.5538], ["B", "9b", 0.2461, 0.7539, 0.3359], ["O", "3a", 0, 0, 0.6624], ["O", "9b", 0.2222, 0.7778, 0.4928], ["O", "18c", 0.1002, 0.4328, 0.2572], ["Br", "3a", 0, 0, 0.2205]], "relaxed_in": "r²SCAN", "starting_structure": "a measured one from the Crystallography Open Database"}, "values": {"host_band_gap_eV": 6.65, "stable_charges": [1, -1], "transition_levels": [{"charges": "+1/-1", "above_valence_band_eV": 4.21, "below_conduction_band_eV": 2.44}]}, "ground_state": {"method": "r²SCAN", "program": "our DFT code", "energy_above_hull_meV_per_atom": 0, "magnetic_order": "none"}, "notes_on_the_results": {"notes": ["Charges from +1 to −1 were calculated, in a supercell of 80 atoms whose images lie 10.1 Å apart. There, at one mean-value k-point, away from Γ, VASP relaxed 14 defect structures with PBEsol, and then, with r²SCAN, the best at each charge that the defect held. A relaxation stops, often at its first step in the second functional, once it is predicted to gain under 4 meV more in the first or 8 meV in the second, and that gain is counted. One that runs out of steps may have up to 50 meV left. The size correction (after Kumagai and Oba) uses a static permittivity of 4.9 to 5.1 by axis. Of three sites it is on the one that is lowest at a charge of +1, by 0.13 and 3.09 eV in PBEsol. Its other charges were started only there, and on another site its levels may differ.", "VASP then ran HSE06 on three of the defect's structures and on the perfect cell, with the atoms held. Those are the states that were stable in r²SCAN or might become so, and the hybrid hasn't tested any other charge. The valence-band top is the perfect cell's highest level, moved by r²SCAN's step from its k-point to the true top, and the gap of 6.7 eV is HSE06's by our DFT code.", "As the Fermi level rises through the gap, the defect's charge goes from +1 to −1. (+1/−1) lies 4.21 eV above the valence-band top and 2.44 eV below the conduction-band bottom. It takes more than one electron at once (negative U), and there the charge 0 lies 0.77 eV higher.", "Counting from the valence-band top, the study from r²SCAN's energies, in the same gap, has (+1/−1) at 4.15 eV.", "At a charge of +1, it has 1 B at 1.94 Å, where O had 2 B at 1.37 to 1.45 Å (of which 1 B is now 2.68 Å away), and lies 0.8 Å off the site, and one B atom has moved 0.7 Å away from the defect's site. At a charge of −1, it has 1 B at 2.48 Å and 3 K at 2.89 to 3.04 Å, where O had 2 B at 1.37 to 1.45 Å and 2 K at 2.85 Å (of which 1 B is now 3.28 Å away), and lies 2.0 Å off the site, and one Br atom has moved 1.1 Å away from the defect's site.", "At a charge of −1 it has moved so far that it is really an interstitial beside a vacancy. Only the nearest neighbours are listed, so longer bonds may be left out.", "HSE06 often makes so wide a gap too narrow, by a few tenths of an eV or, in the widest, by over 2 eV, so levels may lie further from one edge or both than is given, and one just inside the true gap may be missed."], "on_the_method": {"known_error": "This sort of defect wasn't checked systematically, but donors' levels deeper than 0.1 eV were 0.3 eV from measured ones on average, and anion vacancies' 0.5 eV."}}, "run_times": {"this_property": ["Our DFT code, r²SCAN single point (20 atoms, 54 k-points): 11 s on 4 vCPUs (AMD EPYC).", "Our DFT code, HSE06 single point (20 atoms, 3×3×3 k-mesh): 18 s on 16 vCPUs (Intel Xeon).", "Our DFT code, r²SCAN single point with band energies (20 atoms, 100 k-points, bands at 4 k-points): 15 s on 4 vCPUs (Intel Xeon).", "Our DFT code, r²SCAN DFPT Γ-point phonons, permittivity and Born charges with their ground state (20 atoms, 54 k-points, further k-points of its own for the field's response): 35 s on 16 vCPUs (AMD EPYC).", "pydefect, finite-size charge corrections, 15 runs: 2 to 4 s each on 4 vCPUs, summing to 37 s.", "Its runs, timed or not, include those on the perfect crystal, and the semilocal search for the defect's structures."]}}